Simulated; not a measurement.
{"property": "formation energy and charge levels of a defect in a 2D semiconductor or insulator", "host": "monolayer WSe₂ (2H)", "formula": "WSe2", "defect": "O on a site of Se beside a vacancy on a site of Se across the layer", "symbol": "O_Se–v_Se(across)", "series": ["Atoms on a site of Se, beside a vacancy on a site of Se across the layer, in monolayer WSe₂, with what is put in changing", "Monolayers with O on the site of an anion beside a vacancy on the site of an anion across the layer, with the host changing"], "method": "Plane-wave PAW DFT in our DFT code, on a free-standing monolayer that repeats only in its plane, with no symmetry and no vibrations. r²SCAN+rVV10 made 73 rough relaxations in a cell of 48 sites at one k-point, from different sites, remade bonds, random moves and net spins, and from the lowest neutral shapes among 120 relaxations in the learned potential PET-MAD and in another. r²SCAN+rVV10 relaxed the lowest few at each charge in the main cell of 108 sites at Γ, and HSE06, which has no dispersion here, relaxed the lowest few of those, and each charge's shape at the next. r²SCAN+rVV10 also tried HSE06's lowest. rev-vdW-DF2 relaxed only r²SCAN+rVV10's lowest, or failing that HSE06's. Each of these three functionals has its own lattice, which is held. Forces were brought under 0.025 eV/Å. The charges from −2 to +2 were tried. The screened hybrid is a single point on HSE06's structure. It is r²SCAN with a share of exact exchange that follows the sheet's calculated screening, from 6% at short range to 100% at long range. Spin–orbit coupling is only in the values that name it, which are single points with any moment along the normal. Each listed charge's lowest state in the main cell was tested by our DFT code's search for lower electronic states. A charged cell is corrected to a lone defect by our own form of the dielectric-slab correction (after Komsa and others, Phys. Rev. X 4, 031044), with r²SCAN+rVV10's static polarisabilities and the far atoms' potentials.", "lab_check_and_known_error": "This kind missed its lab check for levels, sites and ionisation energies, and passed it for the type of doping. The levels were measured by tunnelling in Mo and W dichalcogenides on substrates, while these sheets are free, and are themselves uncertain by 0.1 to 0.35 eV. With spin–orbit shifts added, HSE06's one-electron levels missed 21 measured depths by 0.30 eV on average (14% of the gap, against a mark of 10%), mostly by being shallower, and ordered 87% of clearly different pairs rightly. Its charge transition levels missed 12 by 0.29 eV (15%), the screened hybrid's by 0.27 (14%), and both ordered only 55% rightly. HSE06 had the measured type of doping in 24 of 26 cases, and the site, shape or spin in 10 of 14, some of them measured on thicker crystals, and two hosts' ionisation energies missed by 3% on average. Before doubtful measurements were set aside those were 25 of 29, 10 of 15 and, for three hosts, 6%. No formation energy was checked against a measurement. In r²SCAN+rVV10, and mostly in Mo and W dichalcogenides, a cell about twice as large moved formation energies and levels by 0.02 eV on average (under 1% of the mean energy or gap), though a shallow carrier's can move by 0.2. In that functional VASP repeated 49 formation energies to 0.02 eV on average (0.7% of their mean size), and 99 levels to under 0.01 eV (0.3% of the gap). In 59 cases from across this kind, a search with three times the starts found an HSE06 state that was over 0.1 eV lower (4% of a typical gap) at 10 of 195 charges, by up to 0.85 eV, though at none in a Mo or W dichalcogenide.", "definitions": "A defect counts as named while its guests stay near their sites and no other atom leaves its own by most of a bond. Other defects of the same atoms, such as swaps, weren't searched in full. Charge transition levels are thermodynamic, between the lowest shapes and spins found at each charge, and include the weakly screened energy of charging a sheet in vacuum. Of the band gaps, only the screened hybrid's and G₀W₀'s have that energy too, so a level just beyond another method's edge (a negative depth) can be inside a free sheet's gap. The screened hybrid's depths can be a few tenths of an eV too large, as its gap is mostly wider than G₀W₀'s and lacks spin–orbit coupling. A substrate or a dielectric would narrow the gap, and make donors and acceptors shallower. A carrier spreads over the cell if its mean weight on the outer half of the atoms is over 60% of that on all. A charge that is only such a carrier isn't counted, and a method that doesn't hold a charge has no value for its levels. A defect that is positive at mid-gap acts as a donor, and one that is negative as an acceptor, while a neutral one may still be a deep trap. There two charges are given where a level lies within 0.1 eV, and a neutral defect's spread carrier counts as given up. The screening length is 2π times the in-plane polarisability. One-electron levels are Kohn–Sham eigenvalues above that method's valence band, aligned by the far atoms with no charge correction. They're among the ten bands on either side of the last filled one, less those that spread over the cell. Without spin or spin–orbit coupling each holds two electrons. HSE06's solid reservoirs have r²SCAN+rVV10's cells, which are scaled to its own minimum unless they hold layers, chains or molecules. In a limit that is rich in one of the host's elements, the monolayer sets the other's, and no further compound is considered. A method in which the monolayer is unstable against its elements has no such limits. Heights count from the bent sheet, and nearest atoms are in Å from the defect's middle, with z along the normal. Moments are Hirshfeld's. A small v is a vacancy.", "notes": ["In HSE06 the level to the charge +2 lies well inside the valence band, and isn't listed.", "In HSE06 the level to the charge -2 lies well inside the conduction band, and isn't listed."], "host_values": {"lattice_constants_Å": {"HSE06": [3.287], "r²SCAN+rVV10": [3.299], "rev-vdW-DF2": [3.304]}, "bonds_in_HSE06_Å": {"W–Se": [2.52]}, "band_gap_eV": {"HSE06": 2.08, "screened hybrid": 2.58, "r²SCAN+rVV10": 1.7, "rev-vdW-DF2": 1.6, "r²SCAN+rVV10 with spin–orbit coupling": 1.41, "G₀W₀ from r²SCAN, on HSE06's structure": 2.35}, "valence_band_from_the_vacuum_eV": {"HSE06": -5.47, "screened hybrid": -5.77, "r²SCAN+rVV10": -5.34, "rev-vdW-DF2": -5.31, "r²SCAN+rVV10 with spin–orbit coupling": -5.09}, "static_screening_length_in_r²SCAN+rVV10_Å": 44.1, "formation_energy_eV_per_formula_unit": {"HSE06": -1.94, "r²SCAN+rVV10": -1.62, "rev-vdW-DF2": -1.48}}, "formation_energy_when_neutral_eV": {"from O₂ gas and solid Se (P3_121)": {"HSE06": 1.37, "r²SCAN+rVV10": 0.96, "rev-vdW-DF2": 0.66}, "on the two limits": "They are lower bounds, since a guest's own compounds with the host's elements may form first, which can raise them by several eV.", "W-rich, with O from O₂ gas": {"HSE06": -0.57, "r²SCAN+rVV10": -0.66, "rev-vdW-DF2": -0.82}, "Se-rich, with O from O₂ gas": {"HSE06": 1.37, "r²SCAN+rVV10": 0.96, "rev-vdW-DF2": 0.66}}, "energy_to_part_it_into_its_two_neutral_defects_eV": {"HSE06": 0.18, "r²SCAN+rVV10": 0.18, "rev-vdW-DF2": 0.18}, "charge_with_the_Fermi_level_at_mid_gap": {"HSE06": "0", "screened hybrid": "0", "r²SCAN+rVV10": "0", "rev-vdW-DF2": "0"}, "charges_stable_within_the_gap": {"HSE06": [0, -1], "screened hybrid": [0, -1]}, "charge_transition_levels": [{"transition": "(+1/0)", "caution": "Some of these results are doubtful; see the notes after them.", "from_the_vacuum_eV": {"HSE06": -5.86, "screened hybrid": -5.88}, "above_the_valence_band_eV": {"HSE06": -0.39, "screened hybrid": -0.11}, "below_the_conduction_band_eV": {"HSE06": 2.47, "screened hybrid": 2.69}, "notes_on_the_results": {"caution": ["At the charge +1 the carrier is lower when spread over the cell in HSE06, where a higher state that holds it is counted."]}}, {"transition": "(0/-1)", "from_the_vacuum_eV": {"HSE06": -3.75, "screened hybrid": -3.79, "r²SCAN+rVV10": -3.81, "rev-vdW-DF2": -3.81, "r²SCAN+rVV10 with spin–orbit coupling": -3.8}, "above_the_valence_band_eV": {"HSE06": 1.72, "screened hybrid": 1.97, "r²SCAN+rVV10": 1.54, "rev-vdW-DF2": 1.5, "r²SCAN+rVV10 with spin–orbit coupling": 1.29}, "below_the_conduction_band_eV": {"HSE06": 0.36, "screened hybrid": 0.6, "r²SCAN+rVV10": 0.16, "rev-vdW-DF2": 0.1, "r²SCAN+rVV10 with spin–orbit coupling": 0.12}}], "agreement_of_the_methods": "HSE06, r²SCAN+rVV10 and rev-vdW-DF2 agree on the sign of the formation energy from the elements, and span 0.71 eV, or 52% of the largest. HSE06, screened hybrid, r²SCAN+rVV10 and rev-vdW-DF2 agree on its charge at mid-gap. From the vacuum, the 2 functionals' (+1/0) levels span 0.02 eV, or 1% of HSE06's gap. From the vacuum, the 4 functionals' (0/-1) levels span 0.06 eV, or 3% of HSE06's gap.", "states": [{"charge": 1, "method": "HSE06", "net_spin_μB": 1, "structure": "One O lies 0.70 Å inwards from a site of Se, with 3 W at 2.01 Å. A site of Se is empty, and around it W–W is 3.07 Å, against 3.29 Å in the perfect sheet. The two sites are 3.32 Å apart, one above the other.", "largest_moments_μB": ["W 0.24", "W 0.24", "W 0.24", "O 0.18"], "Bader_charges_e": ["O -1.22"], "one_electron_levels_in_the_gap_eV": {"HSE06": ["1.25 (×2): up, empty, 68% on W, 31% on Se", "0.56: down, empty, 58% on W, 27% on Se, 15% on O", "1.46 (×2): down, empty, 68% on W, 30% on Se"]}, "charge_correction_eV": 0.73, "nearest_atoms": ["O 0.00 0.00 0.97", "W -1.53 0.88 0.02", "W 1.53 0.88 0.02", "W 0.00 -1.77 0.02", "Se 3.20 0.01 -1.65", "Se 1.61 2.76 -1.65", "Se -1.61 2.76 -1.65", "Se 1.59 -2.78 -1.65", "Se -3.20 0.01 -1.65", "Se -1.59 -2.78 -1.65", "Se -1.63 2.77 1.67", "Se -3.21 0.02 1.68", "Se 1.59 -2.79 1.67", "Se 3.21 0.02 1.67", "Se 1.63 2.77 1.67", "Se -1.59 -2.79 1.68", "W 3.24 -1.87 0.01", "W 0.00 3.74 0.01", "W -3.24 -1.87 0.02"]}, {"charge": 0, "method": "HSE06", "net_spin_μB": 0, "structure": "One O lies 0.50 Å inwards from a site of Se, with 3 W at 2.04 Å. A site of Se is empty, and around it W–W is 2.90 Å, against 3.29 Å in the perfect sheet. The two sites are 3.32 Å apart, one above the other. Of the host's atoms, these have drawn together: W–W from 3.29 to 2.90 Å (×3).", "Bader_charges_e": ["O -1.15"], "one_electron_levels_in_the_gap_eV": {"HSE06": ["1.73 (×2): empty, 67% on W, 32% on Se"], "r²SCAN+rVV10 with spin–orbit coupling": ["0.99 (×2): empty", "1.20 (×2): empty"]}, "nearest_atoms": ["O 0.00 0.00 1.17", "W -1.45 0.84 0.01", "W 0.00 -1.67 0.01", "W 1.45 0.84 0.01", "Se -1.59 2.74 -1.65", "Se 1.59 2.74 -1.65", "Se -3.17 0.01 -1.65", "Se 1.58 -2.75 -1.65", "Se 3.17 0.01 -1.65", "Se -1.57 -2.75 -1.65", "Se -1.61 2.74 1.67", "Se 1.61 2.74 1.67", "Se 1.57 -2.76 1.67", "Se -3.18 0.02 1.67", "Se -1.57 -2.76 1.67", "Se 3.18 0.02 1.67"]}, {"charge": -1, "method": "HSE06", "net_spin_μB": 1, "structure": "One O lies 0.51 Å inwards from a site of Se, with 3 W at 2.04 Å. A site of Se is empty, and around it W–W is 2.83, 2.89 and 3.03 Å, against 3.29 Å in the perfect sheet. The two sites are 3.32 Å apart, one above the other. Of the host's atoms, these have drawn together: W–W from 3.29 to 2.83 Å and W–W from 3.29 to 2.89 Å.", "largest_moments_μB": ["W 0.46", "W 0.34", "W -0.07"], "Bader_charges_e": ["O -1.16"], "one_electron_levels_in_the_gap_eV": {"HSE06": ["1.04: up, filled, 66% on W, 32% on Se", "1.98: down, empty, 65% on W, 33% on Se"], "r²SCAN+rVV10 with spin–orbit coupling": ["0.84: filled", "1.28: empty"]}, "charge_correction_eV": 0.76, "nearest_atoms": ["O -0.01 0.00 1.17", "W 1.43 0.79 -0.02", "W 0.08 -1.69 0.03", "W -1.46 0.91 0.05", "Se -1.53 -2.74 -1.62", "Se 1.58 2.73 -1.65", "Se -3.15 0.04 -1.62", "Se 3.17 -0.02 -1.66", "Se 1.61 2.74 1.65", "Se 3.18 0.02 1.66", "Se -1.57 -2.77 1.68", "Se -1.60 2.76 -1.64", "Se 1.61 -2.76 -1.66", "Se -3.19 0.01 1.69", "Se 1.61 -2.79 1.69", "Se -1.61 2.79 1.70", "W -3.23 -1.86 0.02"]}], "lowest_neutral_shapes_of_the_search": [{"method": "r²SCAN+rVV10, roughly, in the small cell", "above_the_lowest_eV": 0.0, "net_spin_μB": 0, "structure": "One O lies 0.50 Å inwards from a site of Se, with 3 W at 2.05 Å. A site of Se is empty, and around it W–W is 2.91 Å, against 3.30 Å in the perfect sheet. The two sites are 3.32 Å apart, one above the other. Of the host's atoms, these have drawn together: W–W from 3.30 to 2.91 Å (×3)."}, {"method": "r²SCAN+rVV10, roughly, in the small cell", "above_the_lowest_eV": 1.87, "net_spin_μB": 0, "structure": "One O lies 1.66 Å inwards and 0.39 Å sideways from a site of Se, with 3 W at 1.83, 2.03 and 2.13 Å. A site of Se is empty, and around it W–W is 2.58, 3.66 and 3.72 Å, against 3.30 Å in the perfect sheet. The two sites are 3.32 Å apart, one above the other. Of the host's atoms, these have drawn together: W–W from 3.30 to 2.58 Å and W–W from 3.30 to 2.93 Å."}], "run_times": ["r²SCAN+rVV10 single point in our DFT code (48 atoms): 18 s on 4 vCPUs (AMD EPYC).", "r²SCAN+rVV10 rough relaxations of the search, up to eight in turn, in our DFT code, 16 runs (47 atoms): 88 to 2,062 s each on 4 vCPUs (Intel Xeon).", "relaxations with a learned potential, and not DFT (47 atoms): 9 s on one shared H100.", "relaxations with the learned potential PET-MAD, and not DFT (47 atoms): 126 s on 16 vCPUs (AMD EPYC).", "r²SCAN+rVV10 single point in our DFT code, 6 runs (107 to 108 atoms): 47 to 117 s each on 16 vCPUs (AMD EPYC, Intel Xeon).", "r²SCAN+rVV10 relaxation in our DFT code, 7 runs (107 atoms): 107 to 366 s each on 16 vCPUs (AMD EPYC, Intel Xeon).", "HSE06 single point in our DFT code (108 atoms): 17 s on one H200.", "HSE06 relaxation in our DFT code, 6 runs (107 atoms): 191 to 4,187 s each on 16 vCPUs (AMD EPYC, Intel Xeon).", "HSE06 relaxation in our DFT code, 3 runs (107 atoms): 13 to 27 s each on one H200.", "HSE06 search for a lower electronic state in our DFT code (107 atoms): 4,329 s on 32 vCPUs (Intel Xeon).", "r²SCAN+rVV10 search for a lower electronic state in our DFT code, 4 runs (107 atoms): 388 to 1,541 s each on 16 vCPUs (AMD EPYC, Intel Xeon).", "screened hybrid single point in our DFT code (108 atoms): 36 s on one H200.", "screened hybrid single point with a search for a lower electronic state in our DFT code (107 atoms): 2,035 s on 32 vCPUs (AMD EPYC).", "rev-vdW-DF2 single point in our DFT code (108 atoms): 42 s on 16 vCPUs (AMD EPYC).", "rev-vdW-DF2 relaxation with a search for a lower electronic state in our DFT code, 5 runs (107 atoms): 74 to 702 s each on 16 vCPUs (AMD EPYC, Intel Xeon).", "r²SCAN+rVV10 spin–orbit single point in our DFT code (108 atoms): 15 s on one H200.", "r²SCAN+rVV10 spin–orbit single point with a search for a lower electronic state in our DFT code (107 atoms): 418 s on 32 vCPUs (Intel Xeon).", "HSE06 search for a lower electronic state in our DFT code, 4 runs (107 atoms): 50 to 69 s each on one H200.", "screened hybrid single point with a search for a lower electronic state in our DFT code, 4 runs (107 atoms): 52 to 137 s each on one H200.", "r²SCAN+rVV10 spin–orbit single point with a search for a lower electronic state in our DFT code, 3 runs (107 atoms): 21 to 53 s each on one H200."]}